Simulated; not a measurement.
{"material": "amorphous Si₀.₈Sc₀.₂O₁.₆₃N₀.₁₈ on monolayer WS₂", "family": "amorphous insulators on monolayer channels", "design": {"channel": "WS2", "host": "Si", "guest": "Sc", "share": 0.2, "nitrogen": 0.1}, "what": "one cell of amorphous Si₀.₈Sc₀.₂O₁.₆₃N₀.₁₈", "formula": "Sc8N8O66Si33", "method": "Quenched from the melt with the learned potential PET-MAD, which also gave the vibrations, and relaxed with its cell in r²SCAN (our DFT code). The gap with vibrations is from one snapshot, so its difference from the gap at rest is noisy. A gap is at Γ. It passes over one filled level for every 20 anions, and up to as many empty ones that are spread over fewer than ten atoms. The optical permittivity is from r²SCAN in VASP.", "check_against_measurements": {"summary": "This method failed its check, against 20 barriers for holes by photoemission on MoS₂ and WS₂ of one or more layers. A change of insulator was 1.31 eV off (root mean square), where 0.5 was allowed and predicting no change gives 1.28. The values were 1.0 eV off, and the worst, one each of TiO₂ and ZnO, 2.5 eV. Three changes of channel on silica were 0.95 eV off, against 0.57. Six conduction edges by internal photoemission were from 0.4 eV too low to 1.4 eV too high. These figures are from before hydrogen was tethered to the anions in the melt. The channel's gap, which the barrier for electrons subtracts, is unchecked, as are the density, the permittivity and the bonds.", "properties": {}}, "caveats": ["By our own rule, a cell is partly crystallised if its cations' strongest Bragg peak is over half a perfect crystal's. Glassy ones have 0.15 to 0.4 of it, and some lie between.", "The hybrid's gaps of these glasses can miss those of real films by about 2 eV either way. Silica's is 9.9 eV against a measured 8.9 (Afanas'ev and Stesmans, 2000)."], "quench_ps": 14.1, "partly_crystallised": false, "density_g_cm3": 2.488, "optical_permittivity_zz": 2.537, "gap_ev": {"r2scan": 4.236, "hse06": 5.513, "dielectric_dependent_pbe0": 7.776, "dielectric_dependent_pbe0_with_vibrations": 7.197}, "cations": {"Sc": {"anions_around": 5.375, "median_bond_angstrom": 2.118}, "Si": {"anions_around": 4.0, "median_bond_angstrom": 1.634}}, "largest_force_left_ev_angstrom": 0.052, "structure_from_learned_potential": {"lattice_angstrom": [[11.805, 0.0, 0.0], [0.0, 11.805, 0.0], [0.0, 0.0, 11.805]], "sites_fractional": [["O", 0.1818, 0.47, 0.005], ["O", 0.104, 0.2784, 0.9373], ["O", 0.5894, 0.9332, 0.0256], ["O", 0.5328, 0.3153, 0.8288], ["Si", 0.0255, 0.5223, 0.4606], ["O", 0.6356, 0.5184, 0.789], ["O", 0.4105, 0.8761, 0.8383], ["Si", 0.06, 0.1236, 0.4361], ["Si", 0.8659, 0.2244, 0.5929], ["Si", 0.3937, 0.906, 0.7054], ["N", 0.0829, 0.8973, 0.9502], ["Sc", 0.7909, 0.7813, 0.6287], ["Si", 0.0185, 0.9645, 0.2408], ["O", 0.4582, 0.6067, 0.2478], ["Si", 0.6591, 0.3023, 0.5015], ["O", 0.9094, 0.899, 0.1942], ["Si", 0.854, 0.4436, 0.926], ["Si", 0.6061, 0.8227, 0.1018], ["Si", 0.2071, 0.2032, 0.8865], ["Si", 0.906, 0.4647, 0.6716], ["O", 0.9076, 0.4137, 0.7999], ["O", 0.1914, 0.1669, 0.7516], ["O", 0.104, 0.3431, 0.1632], ["O", 0.8252, 0.5798, 0.68], ["Si", 0.1718, 0.0558, 0.6713], ["Si", 0.46, 0.2444, 0.9223], ["O", 0.7388, 0.3753, 0.9664], ["O", 0.6297, 0.8291, 0.5677], ["O", 0.4992, 0.7543, 0.4199], ["N", 0.2714, 0.921, 0.1003], ["O", 0.4555, 0.5013, 0.915], ["Sc", 0.4611, 0.5778, 0.0587], ["O", 0.8067, 0.9536, 0.6425], ["O", 0.5287, 0.7314, 0.032], ["Si", 0.6442, 0.0586, 0.3026], ["O", 0.1186, 0.8698, 0.2686], ["Si", 0.516, 0.451, 0.8077], ["Si", 0.4405, 0.7349, 0.2925], ["N", 0.5219, 0.2759, 0.0526], ["O", 0.9298, 0.742, 0.038], ["O", 0.5374, 0.8154, 0.2282], ["O", 0.5388, 0.1125, 0.2315], ["O", 0.8065, 0.7593, 0.4517], ["O", 0.3352, 0.1975, 0.1884], ["Si", 0.8221, 0.6474, 0.3678], ["O", 0.6977, 0.9449, 0.2512], ["O", 0.5001, 0.99, 0.682], ["O", 0.1437, 0.0814, 0.5392], ["N", 0.3115, 0.7863, 0.2951], ["N", 0.464, 0.4481, 0.4469], ["O", 0.6068, 0.0019, 0.427], ["Si", 0.05, 0.3198, 0.2891], ["Si", 0.6471, 0.3589, 0.0704], ["O", 0.2779, 0.9688, 0.6744], ["O", 0.1063, 0.6583, 0.9352], ["Si", 0.0852, 0.3778, 0.0323], ["O", 0.0753, 0.0375, 0.1385], ["O", 0.0658, 0.9833, 0.722], ["O", 0.5416, 0.2339, 0.4779], ["O", 0.7074, 0.3554, 0.3823], ["Sc", 0.1541, 0.6974, 0.2992], ["Si", 0.1867, 0.6038, 0.0368], ["O", 0.6028, 0.4786, 0.1249], ["Sc", 0.5799, 0.4952, 0.2991], ["O", 0.2755, 0.0254, 0.3142], ["O", 0.0185, 0.4974, 0.5995], ["O", 0.5557, 0.6173, 0.5798], ["O", 0.9553, 0.4253, 0.0148], ["O", 0.8904, 0.6897, 0.2545], ["N", 0.1311, 0.2038, 0.3384], ["O", 0.8919, 0.5473, 0.427], ["O", 0.8125, 0.5751, 0.9068], ["O", 0.4694, 0.1114, 0.9024], ["Si", 0.1601, 0.9862, 0.0377], ["Si", 0.8177, 0.0443, 0.7509], ["Si", 0.4479, 0.3119, 0.4086], ["Si", 0.0227, 0.7621, 0.9414], ["O", 0.1271, 0.6224, 0.1595], ["O", 0.3245, 0.2709, 0.9083], ["Sc", 0.5577, 0.9866, 0.8684], ["Si", 0.5182, 0.7451, 0.5569], ["O", 0.9983, 0.0235, 0.3623], ["Sc", 0.6364, 0.0189, 0.5943], ["O", 0.8565, 0.3592, 0.5989], ["Si", 0.7838, 0.2747, 0.286], ["O", 0.7422, 0.1488, 0.3264], ["O", 0.8905, 0.9971, 0.8556], ["O", 0.8812, 0.1594, 0.7113], ["Sc", 0.3707, 0.8122, 0.9965], ["Si", 0.5187, 0.4831, 0.5734], ["O", 0.0781, 0.4229, 0.3822], ["Si", 0.0075, 0.9286, 0.8312], ["O", 0.6357, 0.4064, 0.5868], ["N", 0.9157, 0.2967, 0.2847], ["O", 0.097, 0.6353, 0.4393], ["O", 0.4909, 0.3251, 0.2739], ["O", 0.7135, 0.7361, 0.7697], ["O", 0.6915, 0.6197, 0.3364], ["O", 0.4121, 0.7925, 0.6273], ["Si", 0.2673, 0.1645, 0.3072], ["O", 0.4465, 0.4628, 0.6881], ["O", 0.9588, 0.1863, 0.5043], ["O", 0.6854, 0.0619, 0.775], ["Si", 0.2579, 0.9073, 0.242], ["Si", 0.8642, 0.7769, 0.1507], ["Sc", 0.6584, 0.8366, 0.3723], ["O", 0.3393, 0.2301, 0.4066], ["O", 0.9683, 0.7941, 0.8138], ["O", 0.733, 0.1949, 0.5552], ["Si", 0.4721, 0.2221, 0.1791], ["O", 0.2028, 0.085, 0.9545], ["N", 0.3142, 0.6621, 0.0314], ["O", 0.7314, 0.7715, 0.1213], ["O", 0.7135, 0.2947, 0.1697], ["Si", 0.7397, 0.6052, 0.7934]]}, "structure_after_r2scan": {"lattice_angstrom": [[11.844, -0.046, 0.175], [-0.046, 12.002, -0.063], [0.175, -0.063, 11.529]], "sites_fractional": [["O", 0.177, 0.4792, 0.9953], ["O", 0.105, 0.2848, 0.9314], ["O", 0.5592, 0.9169, 0.0266], ["O", 0.5348, 0.3127, 0.823], ["Si", 0.0291, 0.5254, 0.4539], ["O", 0.6268, 0.5234, 0.8006], ["O", 0.3993, 0.8796, 0.842], ["Si", 0.0577, 0.1236, 0.4352], ["Si", 0.8606, 0.2245, 0.5974], ["Si", 0.3861, 0.9079, 0.7061], ["N", 0.0853, 0.9022, 0.9439], ["Sc", 0.7879, 0.7856, 0.63], ["Si", 0.0239, 0.9554, 0.2448], ["O", 0.4549, 0.6044, 0.2549], ["Si", 0.6551, 0.3039, 0.5093], ["O", 0.9178, 0.8852, 0.2007], ["Si", 0.8553, 0.445, 0.9273], ["Si", 0.6092, 0.8101, 0.0901], ["Si", 0.2088, 0.2074, 0.8856], ["Si", 0.9056, 0.4647, 0.6687], ["O", 0.9137, 0.417, 0.7994], ["O", 0.1988, 0.1704, 0.7475], ["O", 0.1084, 0.3473, 0.1588], ["O", 0.819, 0.572, 0.6791], ["Si", 0.1726, 0.0607, 0.6682], ["Si", 0.4601, 0.2465, 0.9225], ["O", 0.741, 0.3733, 0.9635], ["O", 0.628, 0.8309, 0.5742], ["O", 0.5032, 0.7574, 0.422], ["N", 0.273, 0.9253, 0.0945], ["O", 0.4461, 0.4789, 0.9296], ["Sc", 0.4583, 0.5718, 0.0645], ["O", 0.8044, 0.9562, 0.642], ["O", 0.5392, 0.7127, 0.0251], ["Si", 0.6469, 0.0602, 0.3025], ["O", 0.1278, 0.868, 0.273], ["Si", 0.5122, 0.447, 0.8137], ["Si", 0.4489, 0.7341, 0.293], ["N", 0.5267, 0.273, 0.0528], ["O", 0.9422, 0.737, 0.0297], ["O", 0.5578, 0.7988, 0.2269], ["O", 0.5418, 0.1109, 0.232], ["O", 0.8025, 0.7558, 0.4492], ["O", 0.3395, 0.196, 0.1891], ["Si", 0.8158, 0.6419, 0.3659], ["O", 0.7017, 0.9484, 0.2495], ["O", 0.494, 0.9911, 0.6848], ["O", 0.146, 0.0862, 0.5346], ["N", 0.3262, 0.7955, 0.285], ["N", 0.4602, 0.4454, 0.4531], ["O", 0.6073, 0.0036, 0.4298], ["Si", 0.0508, 0.319, 0.2865], ["Si", 0.6483, 0.3572, 0.071], ["O", 0.2727, 0.9691, 0.6715], ["O", 0.1236, 0.6703, 0.919], ["Si", 0.085, 0.3842, 0.0277], ["O", 0.076, 0.0313, 0.141], ["O", 0.0607, 0.9972, 0.7202], ["O", 0.5369, 0.2369, 0.4881], ["O", 0.707, 0.3528, 0.3869], ["Sc", 0.1703, 0.6984, 0.2901], ["Si", 0.1886, 0.6106, 0.0276], ["O", 0.602, 0.4748, 0.1263], ["Sc", 0.5752, 0.4891, 0.3038], ["O", 0.2767, 0.0284, 0.3164], ["O", 0.0177, 0.5015, 0.5952], ["O", 0.5499, 0.6196, 0.584], ["O", 0.9545, 0.4286, 0.0177], ["O", 0.8666, 0.681, 0.2399], ["N", 0.1294, 0.2038, 0.3348], ["O", 0.8978, 0.5524, 0.4205], ["O", 0.8101, 0.5727, 0.9103], ["O", 0.4631, 0.1143, 0.9063], ["Si", 0.1624, 0.988, 0.0339], ["Si", 0.8136, 0.0433, 0.7555], ["Si", 0.4447, 0.3103, 0.417], ["Si", 0.0337, 0.7667, 0.9299], ["O", 0.1201, 0.6322, 0.1507], ["O", 0.3255, 0.273, 0.911], ["Sc", 0.5452, 0.9889, 0.8705], ["Si", 0.5179, 0.7462, 0.5616], ["O", 0.9993, 0.0187, 0.3667], ["Sc", 0.6344, 0.0214, 0.5992], ["O", 0.8569, 0.3575, 0.5987], ["Si", 0.7846, 0.2751, 0.2873], ["O", 0.7423, 0.1506, 0.327], ["O", 0.885, 0.9934, 0.8589], ["O", 0.8717, 0.1611, 0.7188], ["Sc", 0.381, 0.8123, 0.0038], ["Si", 0.515, 0.4862, 0.579], ["O", 0.0798, 0.4219, 0.3793], ["Si", 0.0056, 0.9335, 0.8288], ["O", 0.6314, 0.4109, 0.5927], ["N", 0.9171, 0.2936, 0.2845], ["O", 0.1063, 0.6336, 0.4297], ["O", 0.4928, 0.3199, 0.2793], ["O", 0.7161, 0.7321, 0.7735], ["O", 0.6872, 0.6023, 0.3494], ["O", 0.4081, 0.7942, 0.6295], ["Si", 0.2671, 0.1652, 0.3097], ["O", 0.4412, 0.4663, 0.697], ["O", 0.9544, 0.1811, 0.5078], ["O", 0.6807, 0.0569, 0.7828], ["Si", 0.2645, 0.9128, 0.2401], ["Si", 0.867, 0.774, 0.14], ["Sc", 0.6628, 0.8426, 0.3726], ["O", 0.3356, 0.2301, 0.4129], ["O", 0.9749, 0.7997, 0.8038], ["O", 0.7272, 0.198, 0.5624], ["Si", 0.4762, 0.2189, 0.1814], ["O", 0.199, 0.0921, 0.9549], ["N", 0.3186, 0.663, 0.0355], ["O", 0.7421, 0.7899, 0.0906], ["O", 0.7152, 0.2961, 0.1705], ["Si", 0.7368, 0.6021, 0.7971]]}, "run_times": ["r²SCAN and HSE06 on the channel in our DFT code, 2 runs (3 to 12 atoms): 22 to 28 s each on 16 vCPUs (AMD EPYC, Intel Xeon).", "melt, quench and vibrations of the glass with PET-MAD, 6 runs (115 atoms): 2,435 to 3,350 s each on 4 vCPUs (AMD EPYC).", "r²SCAN relaxation of the glass in our DFT code, 6 runs (115 atoms): 192 to 335 s each on 16 vCPUs (AMD EPYC, Intel Xeon).", "levels of the glass in our DFT code, once with HSE06 and twice with dielectric-dependent PBE0, 6 runs (115 atoms): 290 to 438 s each on 16 vCPUs (AMD EPYC, Intel Xeon).", "melt and quench of the film with PET-MAD, 16 runs (138 atoms): 1,640 to 3,839 s each on 4 vCPUs (AMD EPYC).", "relaxation of the sheet on the film with PET-MAD and D3, 16 runs (174 atoms): 450 to 1,031 s each on 4 vCPUs (AMD EPYC).", "r²SCAN+rVV10 relaxation of the stack in our DFT code, 16 runs (174 atoms): 57 to 226 s each on 16 vCPUs (AMD EPYC, Intel Xeon)."]}